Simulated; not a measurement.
{"formula": "C15H14BrNO4", "space_group": "P1", "property": "electric field gradients and quadrupole couplings", "method": {"name": "r²SCAN+rVV10", "program": "dft", "known_error": "In our tests on 74 crystals, 83 quadrupole couplings of various elements lay typically 10% from the measured ones, and within 25% four times in five, though small ones can be far off."}, "notes": ["The gradients are for atoms at rest. Vzz is the tensor's principal value of largest size. A coupling is the size of eQVzz/h, for the isotope's tabulated quadrupole moment Q (Stone, IAEA, INDC(NDS)-0833, 2021). A site's number counts its element's sites in the structure's order.", "Our tests had no ²H, and no ¹⁴N in a molecule. Where water or a CH₃, NH₃ or NH₄ group turns, a measured coupling is an average, and can be far smaller.", "The remaining notes are on the crystal's structure and ground state.", "In a crystal of molecules, the gap in r²SCAN+rVV10 was typically 35 to 45% narrower than by G₀W₀ in our tests."], "caution": "Some of these results are doubtful; see the notes after them.", "structure": {"cell": {"a": 6.172, "b": 7.47, "c": 8.001, "alpha": 93.6, "beta": 107.5, "gamma": 108.41}, "sites": [["C", "1a", 0, 0, 0], ["C", "1a", 0.0008, 0.1768, 0.9111], ["C", "1a", 0.1517, 0.1911, 0.3044], ["C", "1a", 0.179, 0.358, 0.0458], ["C", "1a", 0.2537, 0.0032, 0.0079], ["C", "1a", 0.2595, 0.0571, 0.8303], ["C", "1a", 0.3211, 0.3024, 0.2128], ["C", "1a", 0.445, 0.1706, 0.1574], ["C", "1a", 0.4919, 0.6335, 0.6378], ["C", "1a", 0.5608, 0.7748, 0.5392], ["C", "1a", 0.6091, 0.5017, 0.6713], ["C", "1a", 0.7494, 0.7825, 0.4772], ["C", "1a", 0.7999, 0.5128, 0.6089], ["C", "1a", 0.8125, 0.8805, 0.2168], ["C", "1a", 0.8722, 0.6545, 0.5122], ["H", "1a", 0.059, 0.2775, 0.3486], ["H", "1a", 0.2527, 0.1466, 0.4215], ["H", "1a", 0.2839, 0.8682, 0.0216], ["H", "1a", 0.3015, 0.4482, 0.9864], ["H", "1a", 0.3485, 0.6293, 0.691], ["H", "1a", 0.456, 0.4303, 0.3034], ["H", "1a", 0.4729, 0.8797, 0.5142], ["H", "1a", 0.5244, 0.1134, 0.2734], ["H", "1a", 0.5531, 0.3912, 0.7466], ["H", "1a", 0.5933, 0.2511, 0.1137], ["H", "1a", 0.8213, 0.1818, 0.8455], ["H", "1a", 0.8931, 0.4108, 0.6348], ["H", "1a", 0.8553, 0.871, 0.9172], ["H", "1a", 1.0203, 0.6657, 0.4626], ["O", "1a", 0.1044, 0.1528, 0.774], ["O", "1a", 0.3822, 0.0315, 0.7458], ["O", "1a", 0.6697, 0.7305, 0.1211], ["O", "1a", 0.8286, 0.9309, 0.389], ["N", "1a", 0.9734, 0.0224, 0.1731], ["Br", "1a", 0.0057, 0.5208, 0.102]], "relaxed_in": "r²SCAN+rVV10", "starting_structure": "a measured one from the Crystallography Open Database"}, "values": {"sites": {"C1": {"Vzz_1e21_V_per_m2": 2.6, "asymmetry": 0.75}, "C2": {"Vzz_1e21_V_per_m2": 4.38, "asymmetry": 0.3}, "C3": {"Vzz_1e21_V_per_m2": 3.42, "asymmetry": 0.22}, "C4": {"Vzz_1e21_V_per_m2": 4.13, "asymmetry": 0.28}, "C5": {"Vzz_1e21_V_per_m2": -0.99, "asymmetry": 0.2}, "C6": {"Vzz_1e21_V_per_m2": -3.9, "asymmetry": 0.88}, "C7": {"Vzz_1e21_V_per_m2": -1.22, "asymmetry": 0.36}, "C8": {"Vzz_1e21_V_per_m2": -1.23, "asymmetry": 0.95}, "C9": {"Vzz_1e21_V_per_m2": 2.97, "asymmetry": 0.12}, "C10": {"Vzz_1e21_V_per_m2": 2.65, "asymmetry": 0.15}, "C11": {"Vzz_1e21_V_per_m2": 2.91, "asymmetry": 0.04}, "C12": {"Vzz_1e21_V_per_m2": -3.75, "asymmetry": 0.66}, "C13": {"Vzz_1e21_V_per_m2": 2.85, "asymmetry": 0.15}, "C14": {"Vzz_1e21_V_per_m2": -2.38, "asymmetry": 0.53}, "C15": {"Vzz_1e21_V_per_m2": 2.47, "asymmetry": 0.21}, "H1": {"Vzz_1e21_V_per_m2": 2.68, "asymmetry": 0.06, "isotope": "2H", "quadrupole_coupling_size_MHz": 0.185, "highest_NQR_line_MHz": 0.142}, "H2": {"Vzz_1e21_V_per_m2": 2.64, "asymmetry": 0.06, "isotope": "2H", "quadrupole_coupling_size_MHz": 0.182, "highest_NQR_line_MHz": 0.139}, "H3": {"Vzz_1e21_V_per_m2": 2.72, "asymmetry": 0.01, "isotope": "2H", "quadrupole_coupling_size_MHz": 0.188, "highest_NQR_line_MHz": 0.142}, "H4": {"Vzz_1e21_V_per_m2": 2.67, "asymmetry": 0.04, "isotope": "2H", "quadrupole_coupling_size_MHz": 0.185, "highest_NQR_line_MHz": 0.141}, "H5": {"Vzz_1e21_V_per_m2": 2.89, "asymmetry": 0.06, "isotope": "2H", "quadrupole_coupling_size_MHz": 0.2, "highest_NQR_line_MHz": 0.153}, "H6": {"Vzz_1e21_V_per_m2": 2.75, "asymmetry": 0.0, "isotope": "2H", "quadrupole_coupling_size_MHz": 0.19, "highest_NQR_line_MHz": 0.143}, "H7": {"Vzz_1e21_V_per_m2": 2.89, "asymmetry": 0.06, "isotope": "2H", "quadrupole_coupling_size_MHz": 0.2, "highest_NQR_line_MHz": 0.153}, "H8": {"Vzz_1e21_V_per_m2": 2.72, "asymmetry": 0.02, "isotope": "2H", "quadrupole_coupling_size_MHz": 0.188, "highest_NQR_line_MHz": 0.142}, "H9": {"Vzz_1e21_V_per_m2": 2.91, "asymmetry": 0.07, "isotope": "2H", "quadrupole_coupling_size_MHz": 0.201, "highest_NQR_line_MHz": 0.154}, "H10": {"Vzz_1e21_V_per_m2": 2.68, "asymmetry": 0.02, "isotope": "2H", "quadrupole_coupling_size_MHz": 0.185, "highest_NQR_line_MHz": 0.14}, "H11": {"Vzz_1e21_V_per_m2": 2.66, "asymmetry": 0.07, "isotope": "2H", "quadrupole_coupling_size_MHz": 0.184, "highest_NQR_line_MHz": 0.141}, "H12": {"Vzz_1e21_V_per_m2": 2.86, "asymmetry": 0.06, "isotope": "2H", "quadrupole_coupling_size_MHz": 0.197, "highest_NQR_line_MHz": 0.151}, "H13": {"Vzz_1e21_V_per_m2": 2.63, "asymmetry": 0.05, "isotope": "2H", "quadrupole_coupling_size_MHz": 0.182, "highest_NQR_line_MHz": 0.139}, "H14": {"Vzz_1e21_V_per_m2": 2.86, "asymmetry": 0.08, "isotope": "2H", "quadrupole_coupling_size_MHz": 0.198, "highest_NQR_line_MHz": 0.152}, "O1": {"Vzz_1e21_V_per_m2": 14.5, "asymmetry": 0.56, "isotope": "17O", "quadrupole_coupling_size_MHz": 9.0, "highest_NQR_line_MHz": 2.56}, "O2": {"Vzz_1e21_V_per_m2": -14.6, "asymmetry": 0.04, "isotope": "17O", "quadrupole_coupling_size_MHz": 9.01, "highest_NQR_line_MHz": 2.7}, "O3": {"Vzz_1e21_V_per_m2": -12.8, "asymmetry": 0.5, "isotope": "17O", "quadrupole_coupling_size_MHz": 7.91, "highest_NQR_line_MHz": 2.27}, "O4": {"Vzz_1e21_V_per_m2": 17.1, "asymmetry": 0.67, "isotope": "17O", "quadrupole_coupling_size_MHz": 10.6, "highest_NQR_line_MHz": 2.96}, "N": {"Vzz_1e21_V_per_m2": -9.86, "asymmetry": 0.05, "isotope": "14N", "quadrupole_coupling_size_MHz": 4.87, "highest_NQR_line_MHz": 3.72}, "Br": {"Vzz_1e21_V_per_m2": 72.3, "asymmetry": 0.04, "Vzz_axis": "towards a neighbouring C", "isotope": "79Br", "quadrupole_coupling_size_MHz": 540, "highest_NQR_line_MHz": 270}}}, "ground_state": {"method": "r²SCAN+rVV10", "program": "dft", "energy_above_hull_meV_per_atom": 239, "magnetic_order": "none"}, "notes_on_the_results": {"notes": ["By Löwdin's projections, Br's p orbital along the axis of Vzz holds 1.22 electrons, and the two across it 1.95 each on average. These counts move charge from anions to cations, so they compare only between sites with like neighbours, and to about 0.03 electron. In our tests such counts followed large changes of a gradient, but not always those of about 10%.", "Where the asymmetry is near 1, Vzz's sign and axis say little."]}, "run_times": {"this_property": ["r²SCAN+rVV10 single point with electric field gradients (35 atoms, 120 k-points): 31 s on 16 vCPUs (Intel Xeon).", "r²SCAN+rVV10 single point (35 atoms, 120 k-points): 40 s on 16 vCPUs (Intel Xeon).", "Together these used 19 vCPU-minutes."]}}